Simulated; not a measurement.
{"formula": "K3V(O2)4", "space_group": "I-42m", "property": "lattice thermal conductivity", "of": {"temperature_K": 600}, "method": {"name": "the phonons' Boltzmann equation with three-phonon, four-phonon and isotope scattering, and wave-like tunnelling between branches, on forces from r²SCAN", "program": "The DFT code, phono3py 4.13 and FourPhonon 1.3, with our own scripts for the force constants", "known_error": "In our tests near 300 K, some in PBEsol, crystals that were too anharmonic for this method or had imaginary modes came out at 0.3 to 4 times the measured value."}, "notes": ["The crystal is taken as perfectly ordered, and any mixing of its elements on one kind of site, as in a solid solution, would usually lower the conductivity, and greatly if their masses differ widely.", "An element's sites are numbered in the order in which the structure lists them.", "Wavevectors q are in the reciprocal axes of the conventional cell.", "The remaining notes are on the crystal's structure and ground state.", "The gap in r²SCAN is typically 20 to 30% too narrow, by our tests."], "caution": "Some of these results are doubtful; see the notes after them.", "values": {"conductivity_W_per_m_K": null}, "structure": {"cell": {"a": 6.703, "c": 7.592}, "sites": [["K", "2a", 0, 0, 0], ["K", "4d", 0, 0.5, 0.25], ["V", "2b", 0, 0, 0.5], ["O", "8i", 0.135, 0.135, 0.3162], ["O", "8i", 0.2043, 0.2043, 0.4866]], "relaxed_in": "r²SCAN", "starting_structure": "a calculated one from the Materials Cloud three-dimensional crystals database, as copied in the data set Massive Atomic Diversity"}, "ground_state": {"method": "r²SCAN", "program": "dft", "energy_above_hull_meV_per_atom": 159, "magnetic_order": "none"}, "notes_on_the_results": {"notes": ["The conductivity isn't settled, since at 600 K the calculated widths of its phonons are on average 23.8% of their frequencies, counting none as over 100%, and we trust this perturbation theory only up to 8%. Without four-phonon scattering, whose calculated rates are unsure once they are so high, the mean width would be 10.6%. The fitted force constants give no imaginary phonon.", "The solution itself came to 0.74 W/(m K), as a mean over directions. That and the figures below may be far off, and count as no values. In our tests, crystals that were too anharmonic mostly came out at 0.4 to 0.9 times their measured conductivities, but CuI at 4 times. The force constants were fitted to the forces in 118 randomly displaced supercells, with Born charges found by perturbation theory with r²SCAN.", "By direction, the solution came to 0.73 W/(m K) in the plane of a and b, and 0.76 along c.", "The heat capacity is 2.70 MJ/(m³ K). In displacements as large as classical thermal motion's, the cubic forces are 30% of the harmonic ones. The strongest bonds set that figure, which says little of a loosely held atom. Over all the modes, most of which carry little heat, the phonons' widths are on average 23.8% of their frequencies, and would be 10.6% without four-phonon scattering. Four-phonon collisions make 43% of the scattering of those that carry the heat.", "Half of the heat is carried by phonons below 47 cm⁻¹, and nine tenths below 150, in a spectrum that reaches 965 and whose widest gap runs from 647 to 929. Half is carried by free paths of over 1.6 nm, in modes that hold 0.75% of the heat capacity. Half is carried by phonons that are faster than 2.3 km/s, and half by those that live longer than 0.51 ps. These medians follow whichever modes still carry the heat, so more scattering can raise them.", "By frequency, in steps of 50 cm⁻¹ from zero, the shares of the heat are 51, 28, 11, 4, 0, 0 and 1%, with 5% above 350. By branch, counted from the lowest at each wavevector, the first 6 carry 19, 24, 23, 5, 4 and 4%, and the other 30 together 21%.", "These are the 8 modes with the largest shares of the heat on this mesh of 686 wavevectors, each with its number of equivalent wavevectors, its frequency, speed and lifetime, and their joint share: branch 3 at q = (1/7, 0, 1/7), ×8, 45 cm⁻¹, 4.8 km/s, 1.6 ps, 7.5%; branch 2 at q = (1/7, 0, 0), ×4, 16 cm⁻¹, 2.4 km/s, 4.9 ps, 3.7%; branch 1 at q = (1/7, 0, 1/7), ×8, 23 cm⁻¹, 2.3 km/s, 3.3 ps, 3.6%; branch 2 at q = (1/7, 0, 1/7), ×8, 28 cm⁻¹, 2.9 km/s, 1.8 ps, 3.1%; branch 3 at q = (1/7, 0, 0), ×4, 39 cm⁻¹, 5.4 km/s, 0.84 ps, 3.1%; branch 2 at q = (1/7, 1/7, 1/7), ×8, 35 cm⁻¹, 3.0 km/s, 1.7 ps, 2.9%; branch 3 at q = (0, 0, 1/7), ×2, 29 cm⁻¹, 4.4 km/s, 2.2 ps, 2.3%; branch 1 at q = (0, 0, 1/7), ×2, 14 cm⁻¹, 2.2 km/s, 8.1 ps, 2.2%. The modes nearest Γ also stand for the longer waves that the mesh misses, so their shares, and those of the lowest frequencies, depend on the mesh. The four-phonon rates are sampled at random, so the lifetime and share of a mode that is scattered mostly that way can be far off.", "It would be 31% higher without four-phonon scattering, the same with one isotope of each element, and the same by relaxation times, which treat every collision as resisting the flow. Tunnelling between modes gives 71% of it, or 0.52 W/(m K), which is left out of the shares of the heat above. Our own correction for the longest sound waves, which phono3py's mesh samples poorly, gives 4% of the conductivity. In grains of 100 nm, whose walls scatter every phonon, it is 0.73 W/(m K), or 99% as much. That includes 0.52 W/(m K) of tunnelling, which was calculated again with the walls' scattering added to the modes' widths. Of the heat in those grains, tunnelling aside, half is carried below 51 cm⁻¹ and nine tenths below 154, and the lowest three branches carry 65%. With tunnelling, the conductivity within such a grain is 0.72 W/(m K) along a, 0.72 along b and 0.75 along c. Tunnelling isn't calculated again for the mean values without four-phonon scattering and with one isotope of each element, but is held at 0.52 W/(m K).", "By the fitted force constants, the lowest optical mode at Γ is 51 cm⁻¹, moving the atoms mostly along c, with 76% of its kinetic energy on K (73% on K2) and 18% on O; and the lowest mode of the waves that double the cell, at the zone-boundary point q = (0, 0, 1), is 19 cm⁻¹, moving the atoms mostly along c, with 92% of its kinetic energy on K (92% on K2). Under 40 cm⁻¹ the fit can be off by tens of cm⁻¹, and can hide a weak instability. A mode can be low because its atoms are heavy, so these shares needn't show which atom is held most loosely.", "At 600 K its phonons are strongly damped. Heat then also shifts their frequencies, which is left out, and can change the value by a third or more. The widths and the four-phonon share may be too high, and the conductivity too low, since the crystal has stiff bonds, with phonons up to 965 cm⁻¹, and where such bonds swing, as in a molecular ion, this method can overstate four-phonon scattering.", "A separate calculation of its harmonic spectrum, by frozen waves, found no imaginary mode at its own wavevectors."]}, "run_times": {"this_property": ["Drawing of randomly displaced supercells: 1 s on 4 vCPUs (AMD EPYC).", "r²SCAN single point, 98 runs: from 7 s (48 atoms, 12 k-points) to 19 s (60 atoms, 12 k-points) on 16 vCPUs (AMD EPYC), summing to 17 min.", "r²SCAN single point, 24 runs: from 15 s to 23 s (both of those: 36 atoms, 12 k-points) on 4 vCPUs (AMD EPYC), summing to 7.0 min.", "r²SCAN DFPT permittivity and Born charges with their ground state (12 atoms, 5×5×5 k-mesh, further k-points of its own for the field's response): 11 s on 16 vCPUs (AMD EPYC).", "phono3py and FourPhonon, phonon Boltzmann transport with three-phonon scattering and randomly sampled four-phonon processes, after a fit of force constants to given forces (12 atoms, 686 three-phonon q-points): 3.7 min on 16 vCPUs (AMD EPYC).", "Together these used 6.0 vCPU-hours."]}}